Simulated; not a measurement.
{"step": "Al(C2H5)3* → Al(C2H5)2* + C2H5*", "covered_by": "Al*, 23 in the cell, or 15.7 a nm²", "face": "θ-CuAl₂(001)", "about": "Part of a network of reactions for the thermal atomic layer deposition of CuAl2 on itself. The slab was cut from the crystal at rev-vdW-DF2's lattice (a = 6.044, c = 4.870 Å), and is 7.1 Å thick, with its lowest 55% of atoms held and Al outermost. In rev-vdW-DF2 it had the lowest surface energy of 29 endings of 9 low-index faces that aren't polar, each in its smallest cell, at chemical potentials midway between those of the film's equilibria with its two neighbouring solids. In rev-vdW-DF2's tests of this slab with Cl, CO and an adatom, a finer k-mesh than the energies' moved an energy of adsorption by up to 0.07 eV (5.8%), a wider cell (where the site was the same) by 0.02 eV (1.8%), and more held layers by 0.10 eV (8.0%), where the percentages are of those energies' mean size. The film is taken to be this form of the crystal, though it may grow in another, or be amorphous.", "method": "Plane-wave PAW DFT in our DFT code. rev-vdW-DF2 made the structures and vibrations, from starts that learned potentials proposed, and r²SCAN+rVV10, optB88-vdW and RPBE are single points on those structures. optB88-vdW is close kin to rev-vdW-DF2, so their agreement shows little. RPBE has no dispersion, so it binds large fragments too weakly, to the slab and to each other. A star marks what is adsorbed. Energies are electronic, with no zero-point energy unless they say so. PET-MAD ran with D3 dispersion. The slab is Al64Cu24, with its lowest 48 atoms held, in a cell of 1.46 nm² by 27.5 Å, with a dipole correction. Its k-mesh is 3×3 for structures and 3×3 for energies, which are extrapolated from a Gaussian smearing of 0.2 eV. Each energy had a search for lower electronic states. rev-vdW-DF2's also tested for a magnet, and the other methods have spin only where it found one. In a bond or a structure the slab's atoms are marked (s) and the layer's (l), and z is from the slab's highest atom under the layer alone. Atoms count as bonded within 1.22 times the sum of their covalent radii plus 0.1 Å, and hollows of different stacking aren't told apart. Wavenumbers are with the slab held still, so by the reduced mass the stretch of a bond to one of its atoms is too low, by up to about half where that atom is much the lighter. The layer is held still too, so the stretch of a heavy atom's bond to one of its light atoms can be several times too low. The layer serves as the surface. Its atoms stay near their places in the lowest arrangement found in which all touch the slab, and none of the slab's moves by over about 1.8 Å. Each energy is taken against that layer alone. Whatever the equation names is added to the whole layer. Whether such a layer would form, or last at a process's temperature, isn't tested here. Each reactant and product is at its lowest found, in a cell of its own with the whole layer.", "the_layer_alone_in_rev-vdW-DF2": {"copies_by_their_bonds": {"Al to 4 Al and 1 Cu": 7, "Al to 1 Al": 6, "Al to 2 Al": 5, "Al to 3 Al": 3, "no bond to the slab": 2}, "contacts_of_bonding_length_between_copies": {"Al–Al": 59}}, "search": "The learned potential PET-MAD began 18 scans and 40 guesses with the bonds half made, and refined the lowest. DFT tried 4 of its lowest paths, and a lower one may exist. Moves between sites are taken to be faster than the step.", "known_errors": ["Against 15 barriers of small molecules on Ru, Rh, Ir and NiAl, derived from measurements (three are those of functionals that match molecular beams, one of them RPBE), the mean absolute error was 0.41 eV (46% of the mean size) in rev-vdW-DF2, 0.50 (55%) in r²SCAN+rVV10, 0.35 (39%) in optB88-vdW and 0.16 (18%) in RPBE. On average rev-vdW-DF2 put the 7 from the gas 0.56 eV (77%) too low, the 5 splittings on the surface 0.29 eV (31%) too low and the 3 recombinations 0.28 eV (22%) too high. In rev-vdW-DF2, 29 differences between them of over 0.2 eV (0.87 on average) were 58% off, and 86% had the right sign. So rev-vdW-DF2 missed our pass mark (0.2 eV and 25%, with differences under 50% off and 85% right in sign). RPBE met it. Trends between faces are barely tested. No measured case had a halogen, a precursor or a large ligand, or was on Mo or a silicide.", "In all 26 whole reactions that were checked against tabulated enthalpies (of metal halides, carbonyls and RuO₄), all four methods put the way from the gaseous precursor to the film too far uphill, by a mean 1.6 to 1.9 eV a molecule (47% to 57% of the mean size). Their spread doesn't show this error, and how it's shared among the steps is unknown.", "That check is of clean faces. Among spectators only two values were checked, water's binding among O on Ru and CO's barrier to burning among O on Rh (with 0.44 of a layer, against the measured 0.5), and the mean absolute error was 0.18 eV (20% of the mean size) in rev-vdW-DF2, 0.33 (37%) in r²SCAN+rVV10, 0.18 (21%) in optB88-vdW and 0.27 (30%) in RPBE. These are too few for a pass.", "A lower arrangement may exist. A fragment that is no step's reactant has seldom had such a start.", "Of 161 random states and tops on covered faces, a search twice as long from another seed found one lower by over 0.1 eV for 29 (18%), by 1.12 eV at most, and only a higher one for 25. It found one for 1 of the 2 that had none.", "In 14 random cases with no spin in the narrower cells, VASP's r²SCAN+rVV10 gave the saddles' heights over their two ends within 0.008 eV of this program's on average (1.0% of their mean size), and 0.04 eV at worst."], "outcome": "On the lowest proposed path DFT found no saddle, and its start relaxed straight to the products. The top is no stationary point: DFT relaxed it with its reacting coordinates held where PET-MAD's path was highest, and with springs on any other bond within the adsorbate that was about to part.", "top_above_the_reactants_eV": {"covered": {"rev-vdW-DF2": 0.05, "r²SCAN+rVV10": 0.01, "optB88-vdW": 0.09, "RPBE": -0.09, "range": "0.18 eV, of values near zero (0.08 eV without RPBE)"}, "clean": {"rev-vdW-DF2": 0.15, "r²SCAN+rVV10": 0.05, "optB88-vdW": 0.23, "RPBE": 0.27}}, "top_above_the_free_molecule_eV": {"covered": {"rev-vdW-DF2": -1.11, "r²SCAN+rVV10": -1.31, "optB88-vdW": -1.15, "RPBE": -0.02, "range": "1.29 eV, 144% of their mean size (0.20 eV without RPBE)", "signs": "too near zero to tell"}, "clean": {"rev-vdW-DF2": -1.08, "r²SCAN+rVV10": -1.29, "optB88-vdW": -1.07, "RPBE": 0.25}}, "rates": {"about": "By transition-state theory, at kT/h over the highest in free energy of the top and the two sides, with no tunnelling, diffusion or count of equivalent paths. Where two fragments meet, a constant is per site, and is to be multiplied by both coverages. The adsorbate's atoms vibrate harmonically on a rigid slab, with imaginary modes and those under 50 cm⁻¹ raised to that, which understates the entropy of what is loosely bound. They leave out the layer's own vibrations and the entropy of its arrangements. The products apart have no energy here, so no rise to them is counted.", "°C": [200, 300, 400], "forward": {"rev-vdW-DF2_zero_point_change_to_the_top_eV": -0.01, "rev-vdW-DF2_prefactor_over_the_top_at_300_°C_per_s": "4.8e+12", "log10_rate_constant_per_s": {"rev-vdW-DF2": [12.2, 12.3, 12.3], "r²SCAN+rVV10": [12.7, 12.7, 12.7], "optB88-vdW": [11.7, 11.9, 12.0], "RPBE": [13.0, 13.1, 13.1], "range": [1.3, 1.2, 1.1], "range_without_RPBE": [1.0, 0.8, 0.7]}}, "from_the_gas": {"about": "Of an ideal gas that is trapped at every collision, and then either leaves or takes this step, on 15 sites a nm².", "collisions_per_site_and_s_at_10_Pa": [7600.0, 6900.0, 6300.0], "log10_chance_per_collision": {"rev-vdW-DF2": [0.0, 0.0, 0.0], "r²SCAN+rVV10": [0.0, 0.0, 0.0], "optB88-vdW": [0.0, 0.0, 0.0], "RPBE": [-6.7, -6.3, -6.0], "range": [6.7, 6.3, 6.0], "range_without_RPBE": [0.0, 0.0, 0.0]}}}, "in_rev-vdW-DF2": {"apart": {"Al(C2H5)3*": "Al to 2 Al; C to 1 Al"}, "along_the_path": {"top": {"eV_against_the_top_on_the_structures_mesh": 0.0, "parting_Al1–C2_Å": 2.56, "bonded": "Al to 2 Al; C to 1 Al"}, "after": {"eV_against_the_top_on_the_structures_mesh": -0.23, "parting_Al1–C2_Å": 3.86, "bonded": "Al to 2 Al; C to 1 Al"}}, "at_the_top": {"bonds_to_the_slab_Å": {"Al1–Al(l)": [2.68, 2.91], "C2–Al(l)": [2.07]}, "own_bonds_Å": {"C2–C5": 1.54, "Al1–C9": 2.0, "C9–C12": 1.53, "Al1–C16": 1.99, "C16–C19": 1.54}, "bader_charge_e": -0.51, "bader_charges_e": {"Al1": 1.75, "C2": -0.71, "C5": 0.03, "C9": -0.64, "C12": 0.03, "C16": -0.65, "C19": 0.03}, "work_function_eV": {"the_layer_alone": 4.32, "with_it": 4.11}, "wavenumbers_cm-1": "32i 39 46 58 62 71 77 103 123 131 156 175 191 200 225 235 250 286 406 511 529 554 608 629 884 899 908 927 934 952 967 974 987 1160 1165 1178 1205 1216 1256 1355 1357 1359 1362 1386 1393 1432 1433 1434 1444 1447 1452 2862 2879 2885 2905 2907 2913 2922 2923 2926 2956 2958 2968 2972 2975 2986", "structure_Å": "Al1 0.00 0.00 4.98; C2 -2.53 0.40 5.11; H3 -2.73 1.48 5.10; H4 -1.81 0.28 5.94; C5 -3.78 -0.38 5.55; H6 -4.62 -0.25 4.85; H7 -4.13 -0.05 6.54; H8 -3.58 -1.46 5.62; C9 0.44 1.47 6.27; H10 0.07 1.11 7.25; H11 -0.17 2.35 6.02; C12 1.91 1.87 6.39; H13 2.30 2.30 5.45; H14 2.56 1.01 6.64; H15 2.07 2.63 7.17; C16 0.12 -1.88 5.64; H17 -0.46 -2.58 5.02; H18 -0.37 -1.87 6.63; C19 1.57 -2.39 5.79; H20 2.07 -2.45 4.81; H21 2.17 -1.72 6.42; H22 1.61 -3.39 6.24; Al(l) 0.55 0.67 2.44; Al(l) -2.22 0.02 3.10"}}, "notes": ["Where a top lies below the reactants or the products, the barrier is only the rise to the higher of those."], "notes_on_the_results": {"doubts": ["The top moves an atom of the slab or the layer by 0.86 Å, so it doesn't simply lie on the face as that was cut."]}, "run_times": ["a search for a fragment's layers with the learned potential PET-MAD (116 atoms): 3,541 s on 16 vCPUs (AMD EPYC).", "anneals by molecular dynamics, and relaxations with a learned potential, and not DFT (111 atoms): 121 s on one shared H100.", "relaxations with a learned potential, and not DFT (111 atoms): 2 s on one shared H100.", "rev-vdW-DF2 relaxation of a slab in our DFT code, 8 runs (111 atoms): 81 to 255 s each on 16 vCPUs (AMD EPYC, Intel Xeon).", "rev-vdW-DF2 single point on a slab in our DFT code, with a search for lower electronic states, 4 runs (111 to 133 atoms): 62 to 629 s each on 16 vCPUs (AMD EPYC, Intel Xeon).", "a search for a fragment's poses with the learned potential PET-MAD (133 atoms): 1,644 s on 16 vCPUs (AMD EPYC).", "a search for a step's saddles with the learned potential PET-MAD (133 atoms): 1,931 s on 16 vCPUs (Intel Xeon).", "rev-vdW-DF2 search for a saddle and its ends in our DFT code, with the learned potential PET-MAD choosing the steps (133 atoms): 2,561 s on 16 vCPUs (Intel Xeon).", "r²SCAN+rVV10 single point on a slab in our DFT code, with a search for lower electronic states, 2 runs (111 to 133 atoms): 134 to 232 s each on 16 vCPUs (AMD EPYC).", "optB88-vdW single point on a slab in our DFT code, with a search for lower electronic states, 2 runs (111 to 133 atoms): 56 to 326 s each on 16 vCPUs (AMD EPYC, Intel Xeon).", "RPBE single point on a slab in our DFT code, with a search for lower electronic states, 2 runs (111 to 133 atoms): 49 to 63 s each on 16 vCPUs (Intel Xeon).", "rev-vdW-DF2 force constants of an adsorbate by finite differences in our DFT code, 4 runs (133 atoms): 1,108 to 1,986 s each on 16 vCPUs (AMD EPYC, Intel Xeon)."]}